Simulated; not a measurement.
{"formula": "LiFePO4", "space_group": "Cmcm", "property": "band gap", "method": {"name": "HSE06, without phonons or spin–orbit coupling", "program": "dft", "known_error": "In our tests on 44 magnetic insulators of 3d metals, HSE06 missed the measured gap, mostly an edge of absorption, by 0.7 eV on average, and was usually too wide."}, "notes": ["Excitations within a partly filled d shell can absorb light far below this gap.", "Coordinates of k are in the reciprocal axes of the conventional cell.", "The remaining notes are on the crystal's structure and ground state.", "The measured crystal that matches it was made under high pressure, and may be only metastable at normal pressure.", "A real form can lie above another if it is made at high pressure or temperature. DFT can also misrank two forms, as r²SCAN puts rutile above anatase, and hcp Co above bcc.", "r²SCAN+U can choose the wrong magnetic order, or give one to a crystal that really has none."], "caution": "The crystal's structure or ground state is in some doubt; see the notes after the results.", "values": {"band_gap_eV": 4.17, "gap_type": "indirect", "valence_top_at": "zone-boundary point k = (0.5, 0.5, 0)", "conduction_bottom_at": "zone-boundary point k = (0, 1, 0)", "least_direct_gap_eV": 4.27, "least_direct_gap_at": "zone-boundary point k = (0.5, 0.5, 0)", "sizes_of_the_largest_moments_within_atomic_spheres_μB": {"Fe": 3.46}}, "measured": ["Measured on LiFePO4 (olivine, Pnma): ordered moment 3.8 μB (for Fe, neutron diffraction).", "Measured on LiFePO4 (olivine, orthorhombic, Pnma): ordered moment 4.09 μB (for Fe, quoted from earlier work)."], "structure": {"cell": {"a": 5.588, "b": 8.252, "c": 6.15}, "sites": [["Li", "4c", 0, 0.3358, 0.25], ["Fe", "4a", 0, 0, 0], ["P", "4c", 0, 0.6494, 0.25], ["O", "8f", 0, 0.2458, 0.5449], ["O", "8g", 0.2217, 0.5349, 0.25]], "relaxed_in": "r²SCAN+U (U = 2.5 eV on Fe)", "starting_structure": "a measured one from the Crystallography Open Database"}, "ground_state": {"method": "r²SCAN+U", "program": "dft", "energy_above_hull_meV_per_atom": 12, "band_gap_eV": 3.51, "magnetic_order": "antiferromagnetic"}, "notes_on_the_results": {"notes": ["The remaining notes are on the crystal's structure and ground state.", "The crystal lies 12 meV per atom above another structure of this formula, a measured one (COD 4001845) in space group Pnma.", "In rougher runs, whose k-points may differ, another magnetic order has nearly the lowest one's energy, and a gap in r²SCAN+U that is about 0.6 eV narrower."]}, "run_times": {"this_property": ["HSE06 single point with band energies (14 atoms, 45 k-points, bands at 8 k-points, spin-polarised): 37 s on 16 vCPUs (AMD EPYC)."]}}